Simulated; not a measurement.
{"formula": "CsMnTc2O8", "space_group": "C2/m", "property": "magnetic ordering temperature, exchange couplings and magnons", "method": {"name": "r²SCAN linear response, with a classical Monte Carlo", "program": "The DFT code and UppASD 6.0.2"}, "notes": ["These values belong to the calculated collinear order, which may well not be the real one, and another order would have others.", "The spins are turned slightly, with all the electrons free to relax, and the energy is mapped on E = −Σ J e·e over pairs of unit vectors, so a positive J favours parallel spins.", "The model leaves out anisotropy, which can hold a collinear order against a small gain.", "The Curie–Weiss temperature is much rougher than an ordering temperature, and can have the wrong sign where couplings compete.", "A coupling's neighbours are the number of such pairs that an atom of its first site has, on average.", "The remaining notes are on the crystal's structure and ground state.", "Without a U, r²SCAN can turn an insulating oxide or halide with moments into a metal.", "r²SCAN can give a metal moments that are too large, or that the real one lacks, and can choose the wrong order."], "caution": "Some of these results are doubtful; see the notes after them.", "values": {"curie_temperature_K": null, "mean_field_temperature_K": null, "curie_weiss_temperature_K": 136, "model_keeps_the_order": false, "magnon_bandwidth_meV": null, "mean_spins_with_what_they_induce_μB": {"Mn": 4.0}, "chief_couplings": [{"pair": "Mn–Mn", "distance_Å": 5.4, "neighbours": 4, "J_meV": 9.6}, {"pair": "Mn–Mn", "distance_Å": 5.84, "neighbours": 2, "J_meV": 1.0}, {"pair": "Mn–Mn", "distance_Å": 9.09, "neighbours": 2, "J_meV": 1.8}, {"pair": "Mn–Mn", "distance_Å": 9.67, "neighbours": 4, "J_meV": 0.07}, {"pair": "Mn–Mn", "distance_Å": 9.86, "neighbours": 4, "J_meV": -0.8}, {"pair": "Mn–Mn", "distance_Å": 10.8, "neighbours": 4, "J_meV": -1.5}]}, "structure": {"cell": {"a": 9.093, "b": 5.836, "c": 8.564, "beta": 96.68}, "sites": [["Cs", "2a", 0, 0, 0], ["Mn", "2c", 0, 0, 0.5], ["Tc", "4i", 0.3776, 0, 0.6965], ["O", "4i", 0.2237, 0, 0.5548], ["O", "4i", 0.3215, 0, 0.8818], ["O", "8j", 0.0177, 0.2535, 0.3291]], "relaxed_in": "r²SCAN", "starting_structure": "a calculated one from the Alexandria database"}, "ground_state": {"method": "r²SCAN", "program": "dft", "energy_above_hull_meV_per_atom": 101, "magnetic_order": "ferromagnetic", "kind_of_order_is_decided_in_this_method": false}, "notes_on_the_results": {"notes": ["An oxide or a halide without a gap is often a false metal, whose couplings can be far from the real crystal's.", "In this calculation it is a metal. The moment on Tc (0.16 μB) counts as induced, and not as a spin. Induced moments are by Hirshfeld's partitioning.", "All of one atom's couplings add up to: Mn +35.2 meV. The model fades them out between 12 and 24 Å, and each sum is of the faded ones, though the chief couplings are given whole.", "Cooled in UppASD, the model ends in a spiral with a period of about 38 Å, 0.22 meV per spin below this order. That gain is 1.2% of the cooled state's energy. In that state the Mn–Mn pairs at 5.40 Å that are parallel in this order have a mean cosine of +0.89, and the Mn–Mn pairs at 9.86 Å that are parallel in this order have a mean cosine of +0.12.", "In a classical Monte Carlo (UppASD) the cooled state orders at 50 K, against 138 K in mean field. Since that state isn't the collinear order that was calculated, neither of its temperatures is given as a value. Couplings from small turns may not hold so far from the calculated order, so they suggest only that turning some spins would lower it.", "The response is on a k-mesh of 405 points, with a smearing of 0.1 eV.", "A metal's distant couplings converge slowly. In our test on 142 metals of up to 16 atoms, by the force theorem, a k-mesh 1.5 times as fine, with the couplings faded out by 36 Å, changed the mean-field temperature by a median 1%. It changed those stiffnesses and magnon speeds that we would give as values by a median 3%, and one in ten by over 14%, and it reversed the order's stability against small turns in 9 of the metals.", "The remaining notes are on the crystal's structure and ground state.", "The magnetic order is undecided, since the lowest states are too close to rank with confidence.", "The ground state's Fermi level lies about 0.3 eV above a gap of about 0.7 eV, with 1 electron between them for every 12 atoms."]}, "run_times": {"this_property": ["r²SCAN single point (12 atoms, 64 k-points, spin-polarised, light settings): 9 s on 4 vCPUs (Intel Xeon).", "r²SCAN single point with exchange couplings (12 atoms, 405 k-points, spin-polarised): 8.9 min on 8 vCPUs (Intel Xeon).", "UppASD, classical Heisenberg Monte Carlo temperature scan with the model's ground state (1 spin and 125 couplings per cell, supercells of some thousands of spins): 2.4 min on 2 vCPUs (AMD EPYC).", "Together these used 77 vCPU-minutes."]}}